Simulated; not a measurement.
{"defect": "a vacancy of O", "passivant": "F", "place": "1.9 Å into the amorphous Al₂O₃ from interface 1, amorphous HfO₂ under amorphous Al₂O₃", "stack": "amorphous HfO₂ on amorphous Al₂O₃", "series": ["the passivants of one O vacancy (at O228, a vacancy of O) in a stack of amorphous HfO₂ on amorphous Al₂O₃, by the passivant", "F at the O vacancy of amorphous Al₂O₃ in a stack of amorphous HfO₂ on amorphous Al₂O₃, by its depth at interface 1, amorphous HfO₂ under amorphous Al₂O₃", "F, at the vacancy that O228 leaves in a stack of amorphous HfO₂ on amorphous Al₂O₃, and in stacks made from the same glass, by the share of Zr among Hf and Zr"], "model": "The clean cell has 250 atoms and is 11.0 × 11.0 Å in the plane. It repeats 12 Å of amorphous HfO₂ and 11 Å of amorphous Al₂O₃, with no vacuum. The periodic stack has 12 Å of amorphous HfO₂ and 11 Å of amorphous Al₂O₃, with two abrupt interfaces and no hydrogen. Both glasses were melted and quenched together, with walls to keep their cations from mixing, on the learned potential NEP89, and then annealed on the learned potential PET-MAD, while a restraint kept the layers from polarising along the normal. This one was chosen from 8 that r²SCAN relaxed, by their energies, gaps, built-in fields and odd coordinations. r²SCAN aged it by keeping whichever of 210 local disturbances lowered it, and relaxed its atoms and its period at a fixed area. It is one model of many possible local structures.", "method": "Plane-wave PAW DFT in our DFT code, with waves that fade out about a cutoff of 510 eV and end at 561, the one k-point (¼, ¼, ¼) and 0.01 eV of Gaussian smearing. The meta-GGA r²SCAN and the screened hybrid HSE06 each relaxed all the atoms, at a fixed lattice. The learned potential PET-MAD, which knows no charge, relaxed 54 starts of the bare defect and 46 with the passivant, and proposed their forms. Rough neutral single points, and then the relaxed states' orbitals, suggested which charges could be stable with the Fermi level between about -0.2 and 5.6 eV on HSE06's scale below. No charge past ±4 was tried, nor past ±2 in a cell that differs from the clean one only by an O atom or an added H. r²SCAN relaxed the likeliest forms, and any that were built by rule, with the charge +2, +1 or 0 when bare and +1 or 0 with the passivant. In each charge that the bare defect or the passivated one held, it also relaxed any new form among the lowest two that another learned potential found from those forms and 32 or more distortions. For the bare and the passivated defect that search had two rounds, whose starts and forms are counted together, repeats included. The second had more and other distortions, and handed up to twice as many forms to r²SCAN. HSE06 relaxed the lowest of them, and further starts. Each charge's lowest state was then solved again with a free spin and a search for lower electronic states. A charge counts only if it stays at the defect, and its periodic images are removed by this study's own solution of Komsa and Pasquarello's model for layered dielectrics. The single points are only of the charges that HSE06 holds. So small a cell can't show a shallow level. A layer's band edges are calculated apart, in the same functional on a k-mesh, and lined up by the potential at its inner atoms. They are the bulk material's, and lack a thin layer's confinement, though a monolayer's are those of the lone sheet. A crystal's have r²SCAN's shift from spin–orbit coupling, which nothing else has, and a glass's lie in the tails of its bands. No energy has vibrations or temperature.", "known_errors": "Against 10 measured activation energies of H₂'s reaction with dangling bonds and of the H's loss, with zero-point terms, HSE06 was 0.35 eV off on average (16% of their size). That missed our marks, but beat predicting no change between like cases. The others' mean misses were: HISS 0.36 eV (17%), r²SCAN 0.39 eV (18%). At the Si and Ge of a channel, its barriers counted from H₂ in the gas were on average 0.33 eV too low (21%), and its energies to free an H atom 0.48 eV too high (18%). Some of the measured barriers count from H₂ dissolved in the oxide, which could move that first error by 0.1 eV (6%) either way. Those are all in Si, SiGe, SiC or SiO₂, and no other material's, passivant's or step's energy was checked. r²SCAN's anharmonic X–H stretches were on average 2.6% from 12 measured ones, some of them on free surfaces. That failed our check, as it did no better between like cases than predicting no change. Against 10 measured levels of dangling bonds at Si and SiC under SiO₂, HSE06 was 0.58 eV off on average (28% of the gap). That failed our check, as it did no better between like cases than predicting no change. On Si its +1/0 levels were on average 0.31 eV too low (28%), and its 0/−1 levels 0.13 eV too high (12%). On SiC those of a C adatom over a second-layer C, which may not be the measured centre, were 2.01 eV too high (62%). Against 46 measured levels of main-group defects in bulk crystals, placed in the middle of such stacks' channels, HSE06 gave a value for 43, and was 0.13 eV off on average (7% of the gap). That missed our marks, but beat predicting no change between like cases. Against 24 measured levels of transition metals placed likewise, HSE06 was 0.18 eV off on average (13% of the gap). That passed our check. Against 9 measured levels in insulators, which are less surely assigned, HSE06 gave a value for 7, and was 0.54 eV off on average (8% of the insulator's calculated gap), mostly too low. That missed our marks, but beat predicting no change between like cases. Against 36 measured valence offsets at insulators, HSE06 was 0.73 eV off on average (36% of their size), mostly too low. That missed our marks, but beat predicting no change between like cases. HSE06's isotropic hyperfine couplings were a median of 22% from 9 measured ones. That missed our marks, but beat predicting no change between like cases. This stack's HSE06 barrier for electrons from amorphous HfO₂ into amorphous Al₂O₃, as a mean over its interfaces, is 0.35 eV (126%) under the difference of their measured barriers on Si, and has the opposite sign, so which side's band edge is the higher is probably wrong here. A 4×4 k-mesh moved r²SCAN's formation energies of seven defects by up to 0.03 eV (about 1%) in a stack on Si that is 12 Å wide, and a Si vacancy's by 0.18 eV (about 5%) in one of 11 Å. The search for forms had one round unless the method says two, and it can miss a lower one, above all in a glass. After one round, a harder search put some charge over 0.1 eV lower in r²SCAN in 18 of 70 random defects, by 0.55 eV on average (19% of those formation energies) and up to 1.3. After two, a third round did so in 8 of 50 others, by 0.47 eV on average (23% of those formation energies) and up to 1.0. A state with fewer than two unpaired electrons had our DFT code's light search for lower electronic states, and its standard one lowered none of 180 such states. In 139 defects, VASP's r²SCAN levels on the same structures differed by 0.02 eV on average (0.8% of the first layer's HSE06 gap). In 73 cases drawn at random, a wider search from another seed found a passivated form over 0.1 eV lower in r²SCAN for 21, by up to 3.44 eV (74% of its binding energy). In 69 cases, VASP's r²SCAN binding energy on the same structures differed by 0.03 eV on average (0.5%).", "notes": ["The lone interstitial: In HSE06's charge −1 it brings the new bonds Hf37–O219, O119–Al149, Al133–O232, Al138–O224, Al140–O205, Al149–O205, Al150–O223, Al166–F251 and Al169–F251. Charge +1 is lower in part of the gap, with holes in a new bond between two of the stack's anions beside the F. In HSE06's charge −1 the stack has rebonded well beyond the defect, and an atom over 5 Å away has moved by over 1 Å. Its energy and levels include that rearrangement.", "In HSE06 the conduction band of amorphous Al₂O₃ reaches into the gap of amorphous HfO₂, to 5.36 eV, so a level or a Fermi level over that lies in that band.", "Bare: No vacancy was annealed. An ionic glass can close up around an ionised one, so charge +2 may reach lower forms, which would raise its levels. In two bulk cells of amorphous IGZO, anneals gained 0.5 to 0.9 eV, though much of that may have been the glass's own ageing.", "With the passivant: Other charges were tried only in r²SCAN, which gave none that HSE06 took up. This cell can't show a shallow level."], "conventions": "Edges, levels and orbitals count from each functional's own valence edge of amorphous HfO₂, where that layer comes nearest to the bare defect, though a lone interstitial inside that layer counts from the edge at its own place. A built-in field makes that edge vary with depth, which moves any energy that changes the charge. A binding energy is what it takes to remove the passivant, and a reaction energy is negative where passivation gives energy off. An energy at an edge or at mid-gap has the Fermi level there in amorphous HfO₂, and each defect in its lowest held charge. Atoms keep their numbers in the clean stack, added ones follow those, and z runs across the layers. Each near atom is at its periodic image nearest the defect, so a bond may cross the cell's edge. An IAO charge is an atom's charge in our DFT code's intrinsic atomic orbitals.", "band_edges_eV": {"HSE06": {"amorphous HfO₂": {"valence": 0.0, "conduction": 5.55}, "amorphous Al₂O₃": {"valence": -0.08, "conduction": 5.36}}, "HISS": {"amorphous HfO₂": {"valence": 0.0, "conduction": 6.36}, "amorphous Al₂O₃": {"valence": -0.16, "conduction": 6.35}}, "TASK": {"amorphous HfO₂": {"valence": 0.0, "conduction": 5.32}, "amorphous Al₂O₃": {"valence": -0.02, "conduction": 6.1}}, "r²SCAN": {"amorphous HfO₂": {"valence": 0.0, "conduction": 4.44}, "amorphous Al₂O₃": {"valence": -0.02, "conduction": 4.35}}}, "binding_energy_eV": {"against a free F atom": {"with both in charge +1": {"HSE06": 7.14, "HISS": 7.4, "r²SCAN": 7.41}, "at the valence edge": {"HSE06": 2.83, "HISS": 2.45, "r²SCAN": 3.96}, "at mid-gap": {"HSE06": 5.6, "HISS": 5.63, "r²SCAN": 6.18}, "at the conduction edge": {"HSE06": 5.04, "HISS": 5.18, "r²SCAN": 5.76}}, "against interstitial F, as found at one place 5.5 Å into the amorphous Al₂O₃": {"at the valence edge, with that in its lowest charge, which in HSE06 is +1": {"r²SCAN": 1.22}}}, "reaction_energy_at_mid-gap_eV": {"exchanging atoms with F₂ molecules": {"HSE06": -4.83, "HISS": -4.98, "r²SCAN": -5.32}, "from HF, giving off 1/2 H₂": {"HSE06": -1.92, "HISS": -1.94, "r²SCAN": -2.51}}, "effect on the gap of amorphous HfO₂": {"bare, it has a deep level in the gap; with the passivant, it has the charge +1 across the gap, as a fixed charge or an ionised donor": ["HSE06", "HISS", "r²SCAN"]}, "lowest_held_charges_as_the_Fermi_level_rises_through_that_gap": {"bare": {"HSE06": ["+2", "0"], "HISS": ["+2", "0"], "TASK": ["+2", "0"], "r²SCAN": ["+2", "0"]}, "passivated": {"HSE06": ["+1"], "HISS": ["+1"], "r²SCAN": ["+1"]}}, "charge_transition_levels_eV": {"bare": {"+2/+1, which are never the lowest together in HSE06": {"HSE06": 4.32, "HISS": 4.95, "TASK": 3.85, "r²SCAN": 3.45}, "+2/0": {"HSE06": 3.89, "HISS": 4.54, "TASK": 3.56, "r²SCAN": 3.12}, "+1/0, which are never the lowest together in HSE06": {"HSE06": 3.45, "HISS": 4.14, "TASK": 3.27, "r²SCAN": 2.8}}, "passivated": "No deep level was found."}, "agreement_of_the_functionals": {"spread_of_the_binding_energy_at_mid-gap": "0.58 eV, or 10% of HSE06's binding energy", "all_give_the_reaction_with_the_elements_one_sign": true, "all_give_one_effect_on_the_gap": true}, "bare_at_mid-gap_in_HSE06": [{"charge": "+2", "net_spin_moment_mu_B": 0, "atoms": [{"atom": "Al140", "bonds_angstrom": {"O116": 1.741, "O63": 1.761, "O223": 1.828, "O78": 1.875}, "bond_angles_degrees": [94.5, 97.8, 110.4, 112.1, 115.9, 122.0], "iao_charge": 1.36, "iao_charge_in_the_clean_stack": 1.38}, {"atom": "Al124", "bonds_angstrom": {"O220": 1.79, "O88": 1.877, "O176": 1.917, "O232": 1.926, "O95": 2.111}, "iao_charge": 1.32, "iao_charge_in_the_clean_stack": 1.31}, {"atom": "Al131", "bonds_angstrom": {"O82": 1.722, "O88": 1.757, "O247": 1.769, "O118": 1.827}, "bond_angles_degrees": [93.1, 107.5, 107.9, 109.5, 119.1, 120.1], "iao_charge": 1.24, "iao_charge_in_the_clean_stack": 1.29}, {"atom": "O55", "bonds_angstrom": {"Al171": 1.796, "Al160": 1.799, "Al128": 1.818}, "bond_angles_degrees": [92.1, 99.5, 139.2], "iao_charge": -0.89, "iao_charge_in_the_clean_stack": -0.89}, {"atom": "Al125", "bonds_angstrom": {"O248": 1.733, "O209": 1.817, "O195": 1.829, "O71": 1.842}, "bond_angles_degrees": [83.4, 96.9, 105.6, 114.2, 120.2, 128.6], "iao_charge": 1.35, "iao_charge_in_the_clean_stack": 1.31}, {"atom": "Al138", "bonds_angstrom": {"O205": 1.759, "O67": 1.763, "O223": 1.805, "O76": 1.833}, "bond_angles_degrees": [83.7, 91.9, 100.7, 120.4, 126.0, 131.8], "iao_charge": 1.35, "iao_charge_in_the_clean_stack": 1.32}, {"atom": "O183", "bonds_angstrom": {"Al165": 1.784, "Al160": 1.815, "Al147": 1.901}, "bond_angles_degrees": [94.5, 109.6, 150.2], "iao_charge": -0.88, "iao_charge_in_the_clean_stack": -0.86}, {"atom": "Al160", "bonds_angstrom": {"O45": 1.777, "O55": 1.799, "O183": 1.815, "O200": 1.818, "O63": 1.851}, "iao_charge": 1.31, "iao_charge_in_the_clean_stack": 1.3}], "distances_across_the_defect_angstrom": {"Al124–Al131": 3.42, "Al140–Al124": 4.62, "Al140–Al131": 5.3}, "new_bonds_angstrom": {"O55–Al160": 1.8, "O95–Al124": 2.11, "O115–Al126": 2.07, "O118–Al131": 1.83, "Al140–O223": 1.83}, "broken_bonds_angstrom": {"O55–Al125": 2.58, "Al138–O183": 2.84, "Al160–O223": 2.89}, "largest_move_of_a_host_atom_angstrom": {"within 5 Å": 1.08, "beyond": 0.89}, "included_correction_for_periodic_images_eV": 0.26}], "passivated_in_HSE06": [{"charge": "+1", "net_spin_moment_mu_B": 0, "atoms": [{"atom": "F251", "bonds_angstrom": {"Al140": 1.75, "Al124": 1.785}, "bond_angles_degrees": [142.4], "iao_charge": -0.48}], "new_bonds_angstrom": {"O118–Al131": 1.82, "Al124–F251": 1.78, "Al140–F251": 1.75}, "largest_move_of_a_host_atom_angstrom": {"within 5 Å": 1.18, "beyond": 0.15}, "included_correction_for_periodic_images_eV": 0.04, "near_atoms_angstrom": {"F251": [0.0, 0.0, 0.0], "Al140": [-1.31, 0.0, 1.16], "Al124": [1.78, -0.06, -0.13], "O176": [1.8, 0.58, 1.74], "O88": [1.63, -0.2, -1.99], "O116": [-2.22, 1.25, 0.42], "O78": [-1.4, -1.79, 1.33], "O220": [1.99, -1.79, 0.22], "O191": [0.14, 2.65, 0.67], "O244": [-0.17, -2.53, -1.35], "O247": [-0.39, 1.87, -2.15], "O63": [-0.78, 0.27, 2.86], "O232": [2.45, 1.69, -0.51], "Al134": [0.85, 2.72, -1.08], "Al131": [0.37, 0.5, -2.99], "Al168": [-1.01, -3.07, 0.14], "Al128": [1.02, 0.04, 3.29]}}], "higher_forms_with_the_passivant": {"charge +1": {"r²SCAN": [{"eV_higher": 0.54, "net_spin_moment_mu_B": 0, "new_bonds_angstrom": {"O118–Al131": 1.82, "Al124–F251": 1.77, "Al140–O205": 1.95, "Al140–F251": 2.02}, "broken_bonds_angstrom": {"Al128–O241": 2.41, "Al169–O205": 3.43}}]}}, "charges_tried_and_not_held_with_the_passivant": {"r²SCAN": {"0": "an electron lay in the stack's own empty states, wholly or in part"}}, "run_times": ["r²SCAN relaxation in our DFT code, 44 runs (249 to 251 atoms): 68 to 1,849 s each on 16 vCPUs (AMD EPYC, Intel Xeon).", "search of the defect's forms with the learned potential PET-MAD, 6 runs (249 to 251 atoms): 272 to 417 s each on 16 vCPUs (AMD EPYC, Intel Xeon).", "r²SCAN single point with a search for lower states in our DFT code, 10 runs (249 to 251 atoms): 232 to 1,778 s each on 16 vCPUs (AMD EPYC, AMD EPYC 9755, Intel Xeon).", "r²SCAN rough single points on the proposed forms in our DFT code, 12 runs (249 to 251 atoms): 68 to 366 s each on 16 vCPUs (AMD EPYC, Intel Xeon, Intel Xeon 6975P-C, Intel Xeon Platinum 8259CL).", "r²SCAN relaxation in our DFT code, 10 runs (249 to 250 atoms): 12 to 26 s each on one H100.", "relaxations with a learned potential, and not DFT, 14 runs (249 to 251 atoms): 4 to 33 s each on one shared H100.", "HSE06 relaxation in our DFT code, 4 runs (249 to 250 atoms): 439 to 649 s each on 16 vCPUs (AMD EPYC, Intel Xeon).", "HSE06 single point with a search for lower states in our DFT code (250 atoms): 50 s on one H200.", "HSE06 relaxation in our DFT code (249 atoms): 515 s on 32 vCPUs (Intel Xeon).", "HSE06 single point with a search for lower states in our DFT code, 3 runs (249 atoms): 1,324 to 1,454 s each on 32 vCPUs (AMD EPYC, AMD EPYC 9755).", "HISS single point with a search for lower states in our DFT code, 3 runs (249 atoms): 1,005 to 1,414 s each on 32 vCPUs (AMD EPYC).", "HISS single point with a search for lower states in our DFT code (250 atoms): 88 s on one H200.", "TASK single point with a search for lower states in our DFT code, 4 runs (249 to 250 atoms): 205 to 541 s each on 16 vCPUs (AMD EPYC, Intel Xeon).", "r²SCAN single point with a search for lower states in our DFT code (250 atoms): 15 s on one H100.", "HSE06 relaxation in our DFT code, 7 runs (250 to 251 atoms): 18 to 47 s each on one H100.", "HSE06 single point with a search for lower states in our DFT code, 4 runs (250 to 251 atoms): 48 to 58 s each on one H100.", "HISS single point with a search for lower states in our DFT code (250 atoms): 78 s on one H100."]}